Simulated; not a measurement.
{"conductor": "Al3Zr (D023)", "grain_boundary": "asymmetric 60° boundary (0 -1 3)/(3 -2 3)", "series": ["Asymmetric high-angle grain boundaries in Al3Zr (D023)"], "method_of_the_energies": "Plane-wave PAW DFT in our DFT code, at 0 K, without vibrations or spin–orbit coupling. The periodic cell has 232 atoms, and two boundaries about 16 Å apart, which an inversion makes alike. r²SCAN relaxed its atoms (to 0.015 eV/Å, on a coarser mesh, and without the program's test for saddles) and its third vector. The energies are single points on a mesh of 16 k-points in the whole zone, in a single layer along the normal, with a Gaussian smearing of 0.15 eV extrapolated to none, and with the search for lower electronic states on. Those in PBEsol and RPBE are on r²SCAN's structures, scaled evenly to each method's own bulk volume. The plane waves fade out smoothly around 450 eV in r²SCAN, 450 eV in PBEsol and 450 eV in RPBE. The boundary's energy is the excess over the perfect crystal, strained as each grain is, on the same k-points in the plane, so that much of their error cancels.", "method_of_the_resistance": "Landauer transmission at zero bias between two semi-infinite perfect crystals, from plane-wave PAW DFT in our DFT code, in r²SCAN, PBEsol and LAK (the meta-GGA of Lebeda, Aschebrock and Kümmel), all on one structure. The junction's potential comes from a slab of 339 atoms, with about 15 Å or more of each crystal, k-points that span 38 Å or more, a Gaussian smearing of 0.1 eV and no search for lower electronic states. Each crystal's potential comes from a bulk run of its own. The plane waves fade out smoothly around 300 eV in r²SCAN, 300 eV in PBEsol and 570 eV in LAK. The conductance per area, G, is averaged over the electrons' energies at 300 K, with the atoms at rest, and is summed over 42 inequivalent k-points in r²SCAN, on a fixed mesh of 10×8. With G₁ and G₂ the perfect crystals' ballistic conductances, the specific resistance is 1/G − (1/G₁ + 1/G₂)/2, a formula that takes the arriving electrons' directions to be randomised. 1 fΩ m² is 10⁻¹⁵ Ω m². The junction is one boundary of the periodic cell, cut midway to the next on each side, and not relaxed again. The program's second, refined self-consistent run was left out.", "structure_found_by": "Learned potentials only proposed the structures. 4 independent searches, and one more from their best, made 20,065 trials on the learned NEP89 and PET-MAD-XS, many with annealing, that varied the grains' slide and the boundary's number of atoms, and exchanged unlike atoms, at the crystal's own composition. The learned PET-MAD ranked the best, and another learned potential annealed the lowest again. r²SCAN relaxed 13 candidates, and this is the lowest that ended soundly, as the relaxation's mesh ranked them. No larger repeat was tried, and the search kept the boundary to a layer about 10 Å thick.", "tests": "These tests began from our usual meshes, which have a single layer of k-points along the normal. We tested one randomly drawn high-angle boundary in each of nine conductors, in r²SCAN. Grains about 1.7 times as thick changed the energy by at most 3%. Outside MoSi2, they changed the resistance by 4% in Cu and by under 2% in the rest. In six, 18 Å of each crystal in place of 11, and a finer sum over k-points, each changed the resistance by under 1%. MoSi2's changed by 7% with a longer slab and by 2% with a finer sum. Searches twice as long, from other seeds, changed the energy by at most 1.9% for eight boundaries in elemental metals and eight in compounds, but two of their resistances by 5 and 9%. For one boundary each in CoAl, RhAl, IrAl, NiSi and NiSi2, 22 Å of each crystal in place of 15 changed the resistance by at most 0.4%, though a crystal's potential had strayed by up to 0.5 eV. On 15 ordered grain boundaries in 11 conductors, 25 Å of each crystal in the slab changed the resistance by at most 0.5%. As a second code, SIESTA with TBtrans repeated 21 of our smaller general boundaries and faults in PBEsol, on the same structures and by the same formula. Of those, 9 had guests, and all were drawn at random. Our DFT code's whole resistance differed from SIESTA's by a median 0.9%, and by at most 19%.", "lab_check": "We found no usable measurement of the resistance of a boundary or fault in such a compound. On elemental metals' clean boundaries this method missed its lab check, as in earlier studies, since real polycrystals resisted up to several times as much. These energies haven't been compared with measurements.", "geometry": {"chosen": "At random, from the boundaries with unlike planes on the two sides that fit a small periodic cell, are turned by over 15° and lie over 10° from a symmetric one. It stands for a general boundary, but isn't a draw from a real film's.", "lower grain": {"plane": "(0 -1 3)", "along_x": "[1 -3 -1]"}, "upper grain": {"plane": "(3 -2 3)", "along_x": "[-1 -3 -1]"}, "disorientation_deg": 60, "that_smallest_equivalent_rotation's_axis_from_the_boundary's_normal_deg": 70, "largest_strain_of_either_grain_in_the_plane_percent": 0.54, "r²SCAN_lattice_constants_A": [4.002, 4.002, 17.224]}, "energy_J_m2": {"r²SCAN": 1.11, "PBEsol": 1.11, "RPBE": 0.98}, "resistance": {"r²SCAN": {"specific_resistance_fOhm_m2": 2.32, "conductance_per_fOhm_m2": 0.2117, "perfect_crystal's_ballistic_conductance_per_fOhm_m2": {"lower grain": 0.402, "upper grain": 0.431}, "percent_of_channels_reflected": {"lower grain": 47.4, "upper grain": 50.9}, "percent_that_must_reflect_for_want_of_a_channel_at_the_same_wavevector_of_this_cell": {"lower grain": 5.0, "upper grain": 11.0}, "change_in_the_resistance_on_every_other_k_point_percent": -2.5}, "PBEsol": {"specific_resistance_fOhm_m2": 2.27, "conductance_per_fOhm_m2": 0.2148, "perfect_crystal's_ballistic_conductance_per_fOhm_m2": {"lower grain": 0.405, "upper grain": 0.434}, "percent_of_channels_reflected": {"lower grain": 47.0, "upper grain": 50.5}, "percent_that_must_reflect_for_want_of_a_channel_at_the_same_wavevector_of_this_cell": {"lower grain": 5.0, "upper grain": 11.0}, "change_in_the_resistance_on_every_other_k_point_percent": -2.3}, "LAK": {"specific_resistance_fOhm_m2": 2.34, "conductance_per_fOhm_m2": 0.2111, "perfect_crystal's_ballistic_conductance_per_fOhm_m2": {"lower grain": 0.402, "upper grain": 0.431}, "percent_of_channels_reflected": {"lower grain": 47.5, "upper grain": 51.0}, "percent_that_must_reflect_for_want_of_a_channel_at_the_same_wavevector_of_this_cell": {"lower grain": 5.0, "upper grain": 11.0}, "change_in_the_resistance_on_every_other_k_point_percent": -2.3}}, "its_range_across_methods_as_percent_of_their_mean": 2.8, "resistivity_that_one_such_boundary_across_a_line_every_10_nm_would_add_uOhm_cm": {"r²SCAN": 23.2, "PBEsol": 22.7, "LAK": 23.4}, "resistance_over_that_of_a_wall_that_scatters_every_electron_at_random": {"r²SCAN": 0.97, "PBEsol": 0.95, "LAK": 0.97}, "copper_by_the_same_methods": {"of": "the mean of six asymmetric high-angle grain boundaries", "specific_resistance_fOhm_m2": {"r²SCAN": 0.185, "PBEsol": 0.184, "LAK": 0.19}, "this_one's_over_that": {"r²SCAN": 13, "PBEsol": 12, "LAK": 12}}, "another_form_of_this_boundary": {"about": "In r²SCAN, the next form, as the relaxation's mesh ranked them.", "energy_J_m2": 1.12, "specific_resistance_fOhm_m2": 2.45}, "the_boundary": {"about": "In r²SCAN, against the perfect crystal with as many atoms. An atom is disturbed if its dozen or so nearest neighbours lie, as a root mean square, over 0.28 Å from their places on either side, where one of the wrong element counts as missing.", "repeat's_area_A2": 126.3, "excess_volume_A3_per_A2": 0.29, "disturbed_atoms_per_nm2": 26.9, "thickness_of_their_layer_A": 6.0, "change_in_pairs_within_3.51_A_per_nm2": {"Al–Al": -7.1, "Al–Zr": -5.5, "Zr–Zr": 0.8}, "shortest_distances_A": {"Al–Al": {"here": 2.46, "in_the_bulk": 2.83}, "Al–Zr": {"here": 2.72, "in_the_bulk": 2.83}, "Zr–Zr": {"here": 3.5, "in_the_bulk": 4.0}}, "roomiest_hole's_distance_to_its_atoms_A": {"here": 2.37, "in_the_bulk": 2.02}}, "structure": {"repeat_in_the_plane_A": [[10.6865, 0.0, 0.0], [2.3464, 11.8176, 0.0]], "lower_crystal": {"fills_the_heights_below_A": -0.236, "vectors_A": [[0.7821, 3.9392, 0.0], [-9.9044, 3.9392, 0.0], [2.2425, -0.431, 3.2808]], "atoms_A": [["Zr", 0.649, 6.009, 2.808], ["Zr", -9.924, 8.024, 10.315], ["Al", 2.686, 7.663, 1.64], ["Al", 1.173, 5.909, 0.0], ["Al", -0.78, 8.324, 4.101], ["Al", -2.293, 6.571, 2.461], ["Al", -2.897, 6.683, 5.326], ["Al", -6.377, 7.35, 7.797]]}, "atoms_between_A": [["Al", 1.964, 9.84, -0.029], ["Al", 1.173, 5.909, 0.0], ["Al", 0.383, 1.977, 0.029], ["Zr", 4.741, 9.321, 0.434], ["Zr", 3.945, 5.362, 0.474], ["Zr", 3.159, 1.447, 0.49], ["Al", 7.678, 8.765, 0.799], ["Al", 6.871, 4.811, 0.834], ["Al", 6.099, 0.874, 0.84], ["Al", 10.52, 8.208, 1.216], ["Al", 8.929, 0.34, 1.244], ["Al", 9.712, 4.273, 1.263], ["Al", 2.695, 7.649, 1.59], ["Al", 3.474, 11.619, 1.607], ["Al", 1.899, 3.712, 1.661], ["Al", 5.581, 7.093, 2.018], ["Al", 6.361, 11.084, 2.042], ["Al", 4.776, 3.158, 2.087], ["Al", 8.4, 6.546, 2.464], ["Al", 9.187, 10.53, 2.483], ["Al", 7.607, 2.635, 2.527], ["Zr", 12.123, 9.961, 2.757], ["Zr", 11.335, 5.981, 2.797], ["Zr", 10.542, 2.073, 2.846], ["Al", 4.249, 9.423, 3.164], ["Al", 3.43, 5.431, 3.273], ["Al", 2.648, 1.558, 3.363], ["Zr", 7.02, 8.916, 3.699], ["Zr", 5.422, 1.029, 3.843], ["Zr", 6.189, 4.906, 3.845], ["Al", 9.9, 8.284, 4.045], ["Al", 8.339, 0.482, 4.127], ["Al", 9.113, 4.383, 4.163], ["Al", 2.128, 7.76, 4.357], ["Al", 2.917, 11.733, 4.419], ["Al", 1.296, 3.8, 4.579], ["Al", 4.979, 7.238, 4.815], ["Al", 5.788, 11.206, 4.962], ["Al", 4.126, 3.228, 5.075], ["Al", 7.859, 6.738, 5.339], ["Al", 11.286, 10.01, 5.52], ["Al", 8.525, 10.757, 5.588], ["Al", 6.994, 2.705, 5.599], ["Al", 10.637, 6.15, 5.771], ["Zr", 3.728, 9.53, 5.83], ["Al", 9.805, 2.194, 5.845], ["Zr", 2.921, 5.632, 6.001], ["Zr", 2.023, 1.5, 6.364], ["Al", 6.543, 8.983, 6.379], ["Al", 5.661, 5.157, 6.626], ["Al", 12.735, 11.466, 6.988], ["Al", 4.887, 1.048, 6.99], ["Al", 1.619, 8.044, 7.055], ["Zr", 9.312, 8.561, 7.086], ["Zr", 8.364, 4.683, 7.149], ["Al", 11.224, 3.91, 7.315], ["Al", 4.523, 7.617, 7.61], ["Zr", 7.757, 0.652, 7.679], ["Al", 3.554, 3.408, 7.845], ["Al", 7.178, 7.186, 8.263], ["Al", 6.269, 3.083, 8.437], ["Al", 3.902, 10.342, 8.479], ["Al", 1.988, 5.744, 8.627], ["Zr", 6.81, 10.308, 8.795], ["Al", 10.758, 1.033, 8.989], ["Al", 11.075, 7.805, 9.206], ["Al", 2.929, 0.886, 9.222], ["Zr", 4.813, 5.488, 9.312], ["Al", 9.208, 3.119, 9.346], ["Al", 9.551, 10.258, 9.487], ["Al", 3.147, 7.878, 9.833], ["Al", 5.743, 0.765, 9.918], ["Zr", 1.497, 3.222, 9.986], ["Al", 7.715, 5.377, 10.058], ["Zr", 12.323, 10.221, 10.265], ["Al", 10.514, 5.478, 10.393], ["Al", 6.036, 7.909, 10.548], ["Al", 4.235, 3.09, 10.616], ["Al", 8.509, 0.727, 10.695], ["Al", 4.608, 10.197, 10.999], ["Zr", 9.021, 7.856, 11.012], ["Al", 2.7, 5.436, 11.256], ["Zr", 6.947, 2.969, 11.377], ["Al", 0.778, 0.69, 11.535], ["Al", 7.488, 10.163, 11.551], ["Al", 11.821, 7.789, 11.797], ["Al", 5.58, 5.393, 11.979], ["Al", 9.925, 3.029, 12.02], ["Zr", 3.72, 0.73, 12.064], ["Al", 10.314, 10.096, 12.245], ["Zr", 3.935, 7.654, 12.539], ["Al", 8.429, 5.342, 12.635], ["Al", 2.084, 2.967, 12.719], ["Al", 6.466, 0.608, 12.794], ["Al", 2.498, 10.061, 12.978], ["Al", 6.899, 7.679, 13.159], ["Zr", 11.357, 5.374, 13.242], ["Al", 4.962, 2.929, 13.396], ["Zr", 9.23, 0.508, 13.524], ["Al", 5.378, 10.021, 13.671], ["Al", 9.737, 7.64, 13.79], ["Al", 3.433, 5.271, 13.986], ["Al", 7.815, 2.904, 14.072], ["Al", 1.507, 0.535, 14.214], ["Zr", 8.316, 10.049, 14.289], ["Al", 1.912, 7.598, 14.516], ["Zr", 6.211, 5.169, 14.687], ["Al", 10.676, 2.861, 14.759], ["Al", 4.354, 0.492, 14.864], ["Al", 11.085, 9.944, 15.014], ["Al", 4.786, 7.566, 15.208], ["Al", 9.157, 5.199, 15.329], ["Zr", 2.937, 2.883, 15.428], ["Al", 7.224, 0.46, 15.545], ["Zr", 3.175, 9.842, 15.734], ["Al", 7.637, 7.527, 15.863], ["Al", 1.321, 5.148, 16.005], ["Al", 5.706, 2.787, 16.126]], "upper_crystal": {"fills_the_heights_above_A": 16.193, "vectors_A": [[-10.6865, 0.0, 0.0], [-2.3464, -11.8176, 0.0], [-3.0355, 4.6651, 1.0901]], "atoms_A": [["Zr", 5.203, 0.398, 17.603], ["Zr", -5.322, -6.952, 20.098], ["Al", 6.457, 2.632, 18.851], ["Al", 5.706, 2.787, 16.126], ["Al", 3.007, 0.222, 19.669], ["Al", 2.256, 0.377, 16.943], ["Al", 1.674, -2.065, 18.44], ["Al", -1.793, -4.489, 19.261]]}}, "notes_on_the_results": {"doubts": ["In r²SCAN another form, within 0.01 J/m² of this one, resists 5% more."]}, "run_times": ["r²SCAN relaxation of the bulk, in our DFT code (8 atoms): 280 s on 16 vCPUs (Intel Xeon).", "r²SCAN relaxation of the two strained crystals, in our DFT code (8 atoms): 57 s on one H100.", "search for the boundary's low forms, on the learned potentials NEP89, PET-MAD-XS and PET-MAD, 5 runs: 5,445 to 5,504 s each on 32 vCPUs (AMD EPYC, Intel Xeon).", "anneals by molecular dynamics, and relaxations with a learned potential, and not DFT, 3 runs (224 to 240 atoms): 531 to 867 s each on one shared H100.", "r²SCAN relaxation of a form of the boundary, in our DFT code, 13 runs (216 to 240 atoms): 10 to 25 s each on one H100.", "r²SCAN single points of the grains' perfect crystals, in our DFT code, 2 runs (8 atoms): 11 to 15 s each on one H100.", "r²SCAN single point of the bicrystal, in our DFT code, 2 runs (232 atoms): 36 to 43 s each on one H100.", "PBEsol relaxation of the bulk, in our DFT code (8 atoms): 26 s on one H100.", "PBEsol single point of the bicrystal, in our DFT code (232 atoms): 29 s on one H100.", "PBEsol single points of the grains' perfect crystals, in our DFT code (8 atoms): 12 s on one H100.", "RPBE relaxation of the bulk, in our DFT code (8 atoms): 16 s on one H100.", "RPBE single point of the bicrystal, in our DFT code (232 atoms): 26 s on one H100.", "RPBE single points of the grains' perfect crystals, in our DFT code (8 atoms): 15 s on one H100.", "r²SCAN transmission in our DFT code, 2 runs (339 atoms): 95 to 99 s each on one H100.", "PBEsol transmission in our DFT code (339 atoms): 89 s on one H100.", "LAK transmission in our DFT code (339 atoms): 216 s on one H100."]}